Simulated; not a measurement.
{"formula": "PbSbO2Cl", "space_group": "Cmcm", "property": "electronic permittivity and Born charges", "method": {"name": "HSE06 perturbation theory, with the ions held, on the structure from r²SCAN", "program": "dft", "known_error": "In our tests of HSE06 on 19 crystals without moments, the electronic permittivity was typically 2% from the measured one, and at worst 35% too low."}, "notes": ["The indices and the reflectance, at normal incidence, hold well below the gap and above the vibrations, and the polarisability is by Clausius and Mossotti's relation. A single permittivity is a mean over directions, and the single index and the reflectance follow from the mean electronic permittivity. The principal indices are listed lowest first, and the birefringence is their spread.", "Tensors have x along a and y in the plane of a and b, and a Born tensor is that of the atom at its site's listed position, with a row for each direction of the field.", "The structure's stability wasn't tested in HSE06.", "The values leave out spin–orbit coupling.", "The remaining notes are on the crystal's structure and ground state.", "The gap in r²SCAN is typically 20 to 30% too narrow, by our tests.", "With spin–orbit coupling a gap in r²SCAN is usually too narrow, so it needn't be nearer the real one than the gap without."], "values": {"electronic_permittivity": 4.99, "refractive_index": 2.23, "principal_refractive_indices": [2.183, 2.234, 2.286], "birefringence": 0.103, "reflectance_below_the_gap": 0.146, "electronic_polarisability_Å3_per_formula_unit": 12.9, "electronic_permittivity_tensor": [[4.99, 0, 0], [0, 4.76, 0], [0, 0, 5.23]], "born_charges_e": [{"site": "Pb", "mean": 3.6, "tensor": [[3.82, 0, 0], [0, 3.42, 0], [0, 0, 3.55]]}, {"site": "Sb", "mean": 3.74, "tensor": [[3.68, 0, 0], [0, 2.81, 0], [0, 0, 4.72]]}, {"site": "O", "mean": -2.72, "tensor": [[-2.84, 0, 0], [0, -2.24, 0.13], [0, 0.61, -3.1]]}, {"site": "Cl", "mean": -1.89, "tensor": [[-1.83, 0, 0], [0, -1.75, 0], [0, 0, -2.08]]}]}, "measured": ["Measured: refractive index 2.35 (nadorite, at 589 nm)."], "structure": {"cell": {"a": 5.632, "b": 12.356, "c": 5.457}, "sites": [["Pb", "4c", 0, 0.1178, 0.25], ["Sb", "4c", 0, 0.4215, 0.25], ["O", "8e", 0.2741, 0, 0], ["Cl", "4c", 0, 0.7569, 0.25]], "relaxed_in": "r²SCAN", "starting_structure": "a measured one from the Crystallography Open Database"}, "ground_state": {"method": "r²SCAN", "program": "dft", "energy_above_hull_meV_per_atom": 0, "magnetic_order": "none"}, "run_times": {"this_property": ["HSE06 single point (10 atoms, 36 k-points): 11 s on 16 vCPUs (AMD EPYC).", "HSE06 DFPT permittivity and Born charges with their ground state (10 atoms, 36 k-points, further k-points of its own for the field's response): 60 s on 16 vCPUs (AMD EPYC).", "Together these used 19 vCPU-minutes."]}}